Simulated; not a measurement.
{"series": "Sn in conducting carbides, on a metal's site", "what_changes": "the host", "about": "These values are gathered from the members' own records, and the series may have further members that aren't given here. A pair of members is compared in the methods that have both. The methods disagree on it if two put it in opposite orders, each by more than any stated margin, and it's otherwise too close to tell if one is within that margin. Signs are counted likewise. A percentage is null where the mean size is within the margin. Agreement between methods doesn't show that they're right.", "quantities": [{"quantity": "the solution energy from the guest's element, with the replaced atom going to its own pure element, in eV", "methods_and_checks": [{"for": ["TiC (Ti site)", "Ti₂AlC (Al site)", "Ti₂AlC (Ti site)", "Ti₃SiC₂ (Ti site)", "V₂AlC (Al site)", "V₂AlC (V site)", "ZrC (Zr site)", "NbC (Nb site)", "Mo₂C (Mo site)", "hexagonal MoC (Mo site)", "HfC (Hf site)", "TaC (Ta site)", "Ta₂AlC (Al site)", "Ta₂AlC (Ta site)", "Ta₂C (Ta site)", "WC (W site)", "W₂C (W site)"], "about": "Calculated in the DFT code at 0 K, at r²SCAN's structures, which began from a learned potential's search. The other methods are single points. These solution energies haven't been checked against measurements."}, {"for": ["VC (V site)"], "about": "The other methods are single points. These solution energies haven't been checked against measurements."}], "members": [{"member": "TiC (Ti site)", "r²SCAN": 6.52, "PBEsol": 6.59, "RPBE": 6.38, "optB86b-vdW": 6.62}, {"member": "Ti₂AlC (Al site)", "r²SCAN": -0.57, "PBEsol": -0.63, "RPBE": -0.44, "optB86b-vdW": -0.53}, {"member": "Ti₂AlC (Ti site)", "r²SCAN": 3.53, "PBEsol": 3.4, "RPBE": 3.44, "optB86b-vdW": 3.43}, {"member": "Ti₃SiC₂ (Ti site)", "r²SCAN": 4.91, "PBEsol": 4.83, "RPBE": 4.73, "optB86b-vdW": 4.89}, {"member": "VC (V site)"}, {"member": "V₂AlC (Al site)", "r²SCAN": 0.6, "PBEsol": 0.44, "RPBE": 0.61, "optB86b-vdW": 0.54}, {"member": "V₂AlC (V site)", "r²SCAN": 4.4, "PBEsol": 4.32, "RPBE": 4.3, "optB86b-vdW": 4.32}, {"member": "ZrC (Zr site)", "r²SCAN": 5.81, "PBEsol": 5.8, "RPBE": 5.71, "optB86b-vdW": 5.88}, {"member": "NbC (Nb site)", "note": "Its own record lists a doubt.", "r²SCAN": 5.41, "PBEsol": 5.46, "RPBE": 5.38, "optB86b-vdW": 5.47}, {"member": "Mo₂C (Mo site)", "r²SCAN": 3.04, "PBEsol": 3.1, "RPBE": 3.12, "optB86b-vdW": 3.12}, {"member": "hexagonal MoC (Mo site)", "r²SCAN": 5.35, "PBEsol": 5.32, "RPBE": 5.28, "optB86b-vdW": 5.35}, {"member": "HfC (Hf site)", "r²SCAN": 6.06, "PBEsol": 6.06, "RPBE": 5.89, "optB86b-vdW": 6.11}, {"member": "TaC (Ta site)", "r²SCAN": 5.62, "PBEsol": 5.69, "RPBE": 5.58, "optB86b-vdW": 5.69}, {"member": "Ta₂AlC (Al site)", "r²SCAN": 0.65, "PBEsol": 0.47, "RPBE": 0.69, "optB86b-vdW": 0.6}, {"member": "Ta₂AlC (Ta site)", "r²SCAN": 4.03, "PBEsol": 4.05, "RPBE": 3.95, "optB86b-vdW": 3.99}, {"member": "Ta₂C (Ta site)", "r²SCAN": 3.38, "PBEsol": 3.25, "RPBE": 3.37, "optB86b-vdW": 3.31}, {"member": "WC (W site)", "r²SCAN": 5.91, "PBEsol": 5.89, "RPBE": 5.81, "optB86b-vdW": 5.91}, {"member": "W₂C (W site)", "r²SCAN": 3.34, "PBEsol": 3.37, "RPBE": 3.39, "optB86b-vdW": 3.41}]}, {"quantity": "the migration barrier of the guest and a vacancy as a pair, along the easiest direction, in eV"}, {"quantity": "the activation energy at a fixed concentration of vacancies, in eV", "methods_and_checks": [{"for": ["Ti₂AlC (Al site)", "V₂AlC (Al site)", "ZrC (Zr site)", "NbC (Nb site)", "Mo₂C (Mo site)", "hexagonal MoC (Mo site)", "HfC (Hf site)", "TaC (Ta site)", "Ta₂AlC (Al site)", "Ta₂C (Ta site)", "WC (W site)", "W₂C (W site)"], "about": "Calculated in the DFT code at 0 K, at r²SCAN's structures, which began from a learned potential's search. The other methods are single points. In compounds, activation energies were on average 51% off the measured ones, and 9 of 10 were too high. That misses our mark for the values."}, {"for": ["VC (V site)"], "about": "The other methods are single points. In compounds, activation energies were on average 51% off the measured ones, and 9 of 10 were too high. That misses our mark for the values."}], "members": [{"member": "Ti₂AlC (Al site)", "r²SCAN": 0.72, "PBEsol": 0.73, "RPBE": 0.68, "optB86b-vdW": 0.68}, {"member": "VC (V site)"}, {"member": "V₂AlC (Al site)", "r²SCAN": 0.46, "PBEsol": 0.47, "RPBE": 0.43, "optB86b-vdW": 0.44}, {"member": "ZrC (Zr site)", "note": "Its own record lists a doubt.", "r²SCAN": 3.08, "RPBE": 2.87, "optB86b-vdW": 2.71}, {"member": "NbC (Nb site)", "note": "A host atom's hop limits the path, and atoms can take wrong sites well under its top. Cycles with two host atoms on wrong sites weren't tried, so the barrier is an upper bound. Its own record lists a doubt.", "r²SCAN": 4.67, "PBEsol": 5.01, "RPBE": 4.56, "optB86b-vdW": 4.84}, {"member": "Mo₂C (Mo site)", "note": "Its own record lists a doubt.", "r²SCAN": 2.34, "PBEsol": 2.49, "RPBE": 2.34, "optB86b-vdW": 2.37}, {"member": "hexagonal MoC (Mo site)", "note": "Its own record lists a doubt.", "r²SCAN": 2.58, "RPBE": 2.56, "optB86b-vdW": 2.69}, {"member": "HfC (Hf site)", "note": "Its own record lists a doubt.", "RPBE": 3.94, "optB86b-vdW": 3.88}, {"member": "TaC (Ta site)", "r²SCAN": 5.07, "PBEsol": 5.31, "RPBE": 4.9, "optB86b-vdW": 5.13}, {"member": "Ta₂AlC (Al site)", "r²SCAN": 0.33, "PBEsol": 0.4, "RPBE": 0.36, "optB86b-vdW": 0.37}, {"member": "Ta₂C (Ta site)", "note": "Its own record lists a doubt.", "r²SCAN": 2.56, "PBEsol": 2.1, "RPBE": 2.3, "optB86b-vdW": 2.14}, {"member": "WC (W site)", "r²SCAN": 3.26, "PBEsol": 3.35, "RPBE": 3.17, "optB86b-vdW": 3.25}, {"member": "W₂C (W site)", "note": "Its own record lists a doubt.", "r²SCAN": 2.29, "PBEsol": 2.43, "RPBE": 2.29, "optB86b-vdW": 2.29}]}, {"quantity": "the binding energy of the lowest pair of the guest and a vacancy, positive where they attract, in eV"}]}